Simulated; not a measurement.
{"formula": "Y3CuO6", "space_group": "P-1", "property": "point defect", "of": {"defect": "Zr on Y's site", "site": ["Y", "1a", 0, 0, 0]}, "method": {"name": "r²SCAN supercell at one k-point, searched from several starting structures in PBEsol, corrected for its size, and set against HSE06's band edges", "program": "VASP 6.6.1, with our DFT code for the band edges and the permittivity, and pydefect 0.10.1 for the correction", "known_error": "Twenty donors' levels were 0.15 eV from measured ones on average, but the seven deeper than 0.1 eV were 0.4 off and the worst 1.4; formation energies were 0.5 eV off for Schottky and Frenkel pairs, nearly all in halides, and a like calculation of neutral oxygen vacancies was 0.8 eV off."}, "notes": ["Charges from +1 to −1 were calculated, in a supercell of 60 atoms whose images lie 9.9 Å apart. There, at one mean-value k-point, away from Γ, VASP relaxed eleven defect structures with PBEsol, and then, with r²SCAN, the best at each charge that the defect held. A relaxation stops, often at its first step in the second functional, once it is predicted to gain under 4 meV more in the first or 8 meV in the second, and that gain is counted. One that runs out of steps may have up to 50 meV left. The size correction (after Kumagai and Oba) uses a static permittivity of 12 to 21 by axis. Of two sites it is on the one that is lowest at a charge of +1, by 0.09 eV in PBEsol. Its other charges were started only there, and on another site its levels may differ.", "Only the nearest neighbours are listed, so longer bonds may be left out.", "The remaining notes are on the crystal's structure and ground state.", "In our tests on oxides and fluorides of Cu or Ag that is beyond divalent, the gap in r²SCAN was typically 45 to 65% narrower than HSE06's, which may itself be too wide."], "caution": "Some of these results are doubtful; see the notes after them.", "structure": {"cell": {"a": 3.579, "b": 5.394, "c": 6.826, "alpha": 91.11, "beta": 102.29, "gamma": 91.53}, "sites": [["Y", "1a", 0, 0, 0], ["Y", "2i", 0.3908, 0.468, 0.73], ["Cu", "1b", 0, 0, 0.5], ["O", "2i", 0.1236, 0.8049, 0.302], ["O", "2i", 0.1499, 0.2904, 0.388], ["O", "2i", 0.4798, 0.7428, 0.9788]], "relaxed_in": "r²SCAN", "starting_structure": "a calculated one from the Open Quantum Materials Database"}, "values": {"host_band_gap_eV": 2.26, "stable_charges": [1, 0], "further_charges_may_be_stable": true, "transition_levels": [{"charges": "+1/0", "above_valence_band_eV": null, "below_conduction_band_eV": null}], "formation_energy_with_fermi_level_at_valence_band_top_eV": {"+1": -1.06, "0": null}, "formation_energy_with_fermi_level_in_mid_gap_eV": 0.07, "growth_for_these_energies": {"chemical_potentials_from_elements_at_0_K_eV": {"Zr": -11.4, "Y": -9.65}, "in_equilibrium_with": ["the phases into which the crystal would decompose, in its place", "solid Y₂O₃ from the Materials Project", "solid Y₂O₂(O₂) (structure by analogy)", "solid Y₄Zr₃O₁₂ from the Materials Project"]}, "unpaired_electrons": {"+1": 0, "0": 1}}, "ground_state": {"method": "r²SCAN", "program": "our DFT code", "energy_above_hull_meV_per_atom": 20, "magnetic_order": "none"}, "notes_on_the_results": {"notes": ["Aligned by the mean electrostatic potential, HSE06's valence-band top lies 0.73 eV below r²SCAN's, and its conduction-band bottom 0.46 eV above r²SCAN's, whose gap is 1.07 eV with the supercell's settings. Unless it is said below, a deep level stays put while those edges move, so its depth changes by that edge's shift.", "It isn't known whether the defect can turn negative.", "At a charge of +1, it has 6 O at 2.11 to 2.19 Å, where Y had 6 O at 2.26 to 2.30 Å. At a charge of 0 the defect has the localised electron. 40% of its orbital is on one Cu, with 40% in all on four O nearby. The Cu's 4 bonds to O, of 1.84 to 1.89 Å, lengthen by between 0.06 and 0.09 Å.", "By these energies the crystal can't form from O₂ at 1000 K and 1 bar (−1.10 eV for O), so, of the growths that its competing phases allow, the one that needs the least of that gas is taken, whether or not it is the best. These energies put the crystal 20 meV per atom above its competing phases of other formulas, which is within the functional's error, so it is taken as level with them, which narrows the chemical potentials' range or fixes them.", "The following capture's numbers are only for information, and aren't settled, since the energy of one of its two charges isn't. At a charge of 0 the defect can capture a hole from the valence-band top, which frees 1.52 eV. The atoms then move, by 2.3 amu^½ Å in mass-weighted distance, and give 0.57 eV to phonons, so the emission peaks at 0.94 eV. Of that relaxation, 0.23 eV is the correction for the cell's size, mostly for the ions' polarisation beyond it. The motion and its forces are only those within the cell. By the forces that set off that motion, the phonons' mean energy is 59 meV, and so the Huang–Rhys factor is 9.7. That makes the band 0.43 eV wide at half its height in the cold, and 0.48 eV at 300 K. The two states' parabolas cross 0.39 eV up, which is the classical barrier to capture without light. Any error in HSE06's gap passes into these energies.", "Where Zr has a partly filled d or f shell, its levels are less sure, since r²SCAN misplaces such a shell. At a charge of −1 the extra electrons spread widely from each of the search's usual starting structures that settled in PBEsol, whose conduction band lies too low. So four distorted starting structures were relaxed again at a k-point where that band lies 0.23 eV higher. None gave a settled structure with those electrons localised in the gap. A DX centre isn't ruled out.", "At a charge of 0 the electron is loosely trapped. In our tests such ones came out up to 1.1 eV deeper than in HSE06, so that charge's energy and levels aren't settled.", "These numbers aren't settled, and are only for information. With the Fermi level at the valence-band top, the formation energy came out at 0.45 eV at a charge of 0. A localised carrier's energy is from an orbital of the distorted cell without it, and moves with its band edge from r²SCAN to HSE06. Counted from the valence-band top, the runs put the level (+1/0) at 1.52 eV.", "With the Fermi level less than 1.06 eV above the valence-band top its energy is below zero, so it would form until it had pushed the Fermi level back."]}, "run_times": {"this_property": ["Our DFT code, r²SCAN single point (10 atoms, 84 k-points): 9 s on 4 vCPUs (AMD EPYC).", "Our DFT code, HSE06 single point with band energies (10 atoms, 128 k-points, bands at 1 k-point): 2.6 min on 16 vCPUs (AMD EPYC).", "Our DFT code, r²SCAN single point with band energies (10 atoms, 144 k-points, bands at 4 k-points): 10 s on 4 vCPUs (AMD EPYC).", "Our DFT code, r²SCAN DFPT Γ-point phonons, permittivity and Born charges with their ground state (10 atoms, 192 k-points, further k-points of its own for the field's response): 38 s on 16 vCPUs (Intel Xeon).", "pydefect, finite-size charge corrections, 16 runs: 2 to 4 s each on 4 vCPUs, summing to 43 s.", "Its runs, timed or not, include those on the perfect crystal, and any on an element, but not those behind its hull of competing phases."]}}